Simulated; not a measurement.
{"material": "amorphous SiO₂/largely crystalline HfO₂ with an oxide layer of 50% Li and 50% Sc", "family": "dipole layers between amorphous silica and largely crystalline hafnia", "design": {"dopant": "Sc", "codopant": "Li", "share": 50}, "added_cations_1e14_per_cm2": {"Li": 3.63, "Sc": 3.63}, "method": "Learned potentials made this structure. NEP89 quenched the two films, and PET-MAD relaxed them, and then, with every mass set to 25 u, melted the middle of the stack at 5000 K, held it at 3200 K for 4.5 ps, cooled it to 1400 K in 9 ps and then to 100 K, and relaxed it. r²SCAN at 500 eV (PAW, Γ point, dipole correction) then relaxed it for up to 12 steps, towards 0.12 eV/Å. Atoms tagged 0 stayed where the potentials put them, and those tagged 2 moved as one body. The undoped stacks' and crystalline oxides' values were calculated beforehand in the DFT code, with the same PAW files. A threshold shift is the vacuum step of a blank, which is the same stack with a layer of HfO₂, less this stack's.", "check_against_measurements": "This method missed its check: for six elements, differences between mean shifts were 0.32 V off, where 0.25 was allowed and predicting no change gives 0.44. That supports a large change's direction, and not its size. The other quantities are unchecked. No measured shift was compared for Li. Measured with Sc alone, in other stacks: −0.05 V for a whole film of its oxide, with fixed charge taken out (Adachi et al., ECS Transactions 11(4), 157, 2007).", "limits": "There is no silicon channel, gate metal or fixed charge, and the layer was put at the interface by hand. The potentials have no explicit long-range electrostatics. PET-MAD's energies favour large dipoles more than r²SCAN's do, so it probably exaggerates differences between layers. The slab's free faces can set its gap. The melt's height is fixed by an assumed volume for each oxide, which the added thickness mostly repeats.", "note": "This is one small glass. Its step scatters from glass to glass by 0.6 to 1.2 V, depending on the layer, so only the mean of many is a prediction. A state's shares are as the DFT code divides it among the atoms, and another division would give other shares.", "zero_of_the_shifts": "The blank only adds HfO₂ to HfO₂, which should shift nothing, yet its vacuum step lies 0.26 ± 0.05 V from that of the stack with no layer, for an unknown cause. So the zero of these shifts is unsure by about that much, and those from the blank were mostly more negative than the measured ones.", "threshold_shift_of_all_cells_V": {"mean": -0.654, "standard_error": 0.082, "cells": 128, "mean_from_the_stack_with_no_layer": -0.389}, "r2SCAN": {"vacuum_step_hafnia_less_silica_eV": -1.245, "slab_gap_eV": 4.101, "highest_filled_state_shares": {"O": 0.95, "Si": 0.03, "Hf": 0.01, "Li": 0.01, "Sc": 0.01}, "lowest_empty_state_shares": {"O": 0.4, "Si": 0.0, "Hf": 0.6, "Li": 0.0, "Sc": 0.0}, "threshold_shift_V": -0.275, "largest_force_left_eV_per_angstrom": 0.105, "dopants": {"Li": {"effective_coordination_number": 2.8, "oxygen_bond_angstrom": 1.923, "share_of_its_oxygens_on_Si": 0.83, "share_of_its_oxygens_on_Hf": 0.25}, "Sc": {"effective_coordination_number": 4.32, "oxygen_bond_angstrom": 2.037, "share_of_its_oxygens_on_Si": 0.79, "share_of_its_oxygens_on_Hf": 0.26}}, "Si_O_Si_bridges": 39, "oxygens_on_one_Si": 18, "O_O_bonds": 0}, "structure_from_the_learned_potentials": {"cell_angstrom": [10.5, 10.5, 28.0], "elements": "O Si O Si O O O Si O O Si Si O O Si Si O Si O Si O O O O O O Si O O Si Si O Si O O O O O O O O O Si O Si Si Si Si O O O O O O O O Si Si O O O O Si Si O O Si O O O O Si O O Hf O Hf O O O O O O O Hf Hf O Hf O O O O O O O O O O O Hf O Hf O O O Hf Hf O Hf O Hf O O O O Hf O O O O O Hf Hf Hf O Hf O Hf O O O O O Hf Hf O Hf Hf Hf O Hf O Hf O O Li Sc O Sc O O Sc O O Li Li Li Sc O O", "tags": "1001101011100111000101100011100111001000000110010111100010001011001111101211211111111112221221112222222121112221222121212221111122212112222111221111111111111111", "positions_angstrom": [[6.841, 2.3, 11.857], [8.084, 5.656, 6.642], [2.458, 1.23, 7.838], [3.388, 1.941, 15.338], [3.975, 6.308, 10.033], [4.621, 7.228, 5.547], [2.335, 3.171, 9.874], [8.967, 0.831, 7.226], [2.796, 10.19, 12.094], [6.238, 7.822, 10.485], [2.906, 3.492, 11.373], [7.81, 8.662, 6.844], [7.625, 8.585, 8.477], [8.476, 6.555, 10.72], [0.431, 9.866, 14.491], [6.651, 9.178, 9.652], [8.011, 5.58, 8.271], [2.859, 3.557, 5.809], [8.404, 7.239, 6.315], [9.779, 5.081, 14.314], [5.014, 1.647, 7.285], [7.821, 2.525, 15.061], [6.853, 6.763, 12.846], [6.356, 9.006, 6.212], [0.539, 3.223, 8.007], [4.599, 8.04, 8.011], [5.998, 3.318, 10.894], [9.503, 4.224, 10.132], [3.688, 7.498, 12.495], [5.016, 5.669, 5.961], [3.93, 6.607, 8.437], [5.778, 10.489, 12.849], [1.218, 7.399, 9.22], [2.58, 5.014, 11.823], [9.648, 1.973, 6.278], [4.716, 5.544, 7.539], [0.753, 0.774, 10.669], [10.43, 6.488, 8.995], [6.643, 5.344, 5.877], [5.637, 10.237, 8.8], [2.336, 6.854, 8.195], [2.965, 3.714, 7.421], [6.07, 1.26, 8.432], [6.461, 4.91, 10.891], [3.071, 6.548, 11.412], [10.417, 3.417, 6.488], [4.815, 8.59, 6.481], [1.686, 0.806, 12.086], [9.85, 0.458, 8.521], [9.649, 9.167, 10.765], [8.357, 0.564, 12.934], [2.14, 2.375, 12.238], [1.59, 7.179, 10.833], [3.967, 4.629, 5.214], [7.546, 1.38, 7.785], [0.984, 8.976, 9.086], [7.011, 0.638, 12.061], [3.644, 0.997, 6.696], [3.87, 9.921, 6.266], [9.304, 4.615, 6.257], [4.486, 3.29, 11.447], [1.226, 3.705, 5.506], [9.113, 5.619, 9.493], [6.896, 6.494, 11.275], [8.76, 9.914, 6.439], [3.258, 1.998, 5.45], [0.006, 10.076, 9.786], [1.609, 9.292, 15.42], [6.003, 2.516, 9.474], [0.413, 5.249, 15.492], [10.305, 8.71, 13.557], [2.073, 2.758, 8.373], [8.488, 5.155, 18.24], [3.107, 8.917, 20.964], [8.015, 3.768, 16.556], [8.246, 7.616, 19.102], [1.355, 7.803, 21.249], [1.417, 7.568, 19.147], [10.109, 7.91, 17.262], [1.034, 10.487, 18.252], [9.768, 0.077, 15.372], [6.625, 2.354, 17.28], [4.821, 1.987, 19.088], [1.954, 2.692, 15.169], [2.895, 0.945, 18.706], [3.056, 6.008, 18.622], [6.273, 9.844, 17.652], [10.106, 10.39, 22.352], [8.354, 3.987, 22.778], [4.853, 3.987, 22.786], [3.045, 7.302, 17.078], [8.357, 1.182, 22.727], [1.358, 9.241, 22.776], [7.937, 8.449, 15.297], [4.848, 4.87, 18.949], [3.132, 4.557, 17.123], [10.105, 8.917, 20.963], [8.354, 9.239, 22.778], [4.855, 6.43, 22.729], [3.107, 5.137, 22.354], [10.102, 1.14, 20.768], [3.107, 10.386, 22.355], [1.352, 6.431, 22.721], [8.356, 2.333, 19.212], [1.351, 1.183, 22.725], [10.092, 1.458, 18.557], [10.039, 6.411, 18.669], [9.996, 2.857, 17.042], [6.606, 10.388, 22.355], [3.108, 3.667, 20.964], [8.354, 2.552, 21.252], [8.355, 5.307, 15.142], [6.601, 3.668, 20.965], [3.107, 1.14, 20.772], [4.856, 9.238, 22.782], [1.268, 3.914, 16.598], [6.6, 6.391, 20.773], [6.277, 4.819, 16.859], [6.603, 8.919, 20.962], [1.404, 2.354, 19.116], [10.105, 6.39, 20.768], [8.354, 7.803, 21.252], [6.604, 5.136, 22.356], [1.56, 8.734, 17.339], [4.867, 7.433, 19.012], [8.187, 8.772, 17.227], [3.334, 1.86, 17.033], [4.834, 8.46, 17.086], [1.358, 3.989, 22.778], [3.106, 6.39, 20.771], [4.859, 1.181, 22.731], [8.655, 0.038, 18.168], [8.357, 6.428, 22.722], [4.837, 3.434, 17.385], [6.558, 6.032, 18.626], [10.106, 3.665, 20.963], [4.855, 7.8, 21.253], [1.357, 2.552, 21.251], [10.106, 5.137, 22.351], [1.068, 5.152, 18.358], [6.81, 1.015, 18.667], [9.963, 6.008, 13.017], [4.854, 2.55, 21.255], [6.604, 1.142, 20.771], [3.708, 0.538, 14.676], [10.043, 2.561, 9.663], [9.361, 1.744, 14.178], [3.415, 9.708, 17.882], [6.756, 7.0, 14.837], [7.243, 10.333, 10.647], [6.619, 7.316, 17.078], [4.153, 9.45, 13.424], [4.666, 2.963, 15.306], [9.91, 3.595, 13.665], [6.086, 2.021, 14.47], [9.952, 4.363, 11.934], [8.531, 9.528, 13.996], [10.171, 7.659, 11.964], [5.054, 8.245, 15.113], [0.74, 0.626, 13.427]]}, "structure_after_r2SCAN": {"cell_angstrom": [10.5, 10.5, 28.0], "elements": "O Si O Si O O O Si O O Si Si O O Si Si O Si O Si O O O O O O Si O O Si Si O Si O O O O O O O O O Si O Si Si Si Si O O O O O O O O Si Si O O O O Si Si O O Si O O O O Si O O Hf O Hf O O O O O O O Hf Hf O Hf O O O O O O O O O O O Hf O Hf O O O Hf Hf O Hf O Hf O O O O Hf O O O O O Hf Hf Hf O Hf O Hf O O O O O Hf Hf O Hf Hf Hf O Hf O Hf O O Li Sc O Sc O O Sc O O Li Li Li Sc O O", "tags": "1001101011100111000101100011100111001000000110010111100010001011001111101211211111111112221221112222222121112221222121212221111122212112222111221111111111111111", "positions_angstrom": [[6.841, 2.27, 11.831], [8.084, 5.656, 6.642], [2.458, 1.23, 7.838], [3.129, 1.725, 15.148], [3.956, 6.248, 10.022], [4.621, 7.228, 5.547], [2.342, 3.139, 9.879], [8.967, 0.831, 7.226], [2.784, 10.096, 11.897], [6.186, 7.792, 10.414], [2.902, 3.424, 11.385], [7.81, 8.662, 6.844], [7.625, 8.585, 8.477], [8.435, 6.534, 10.676], [0.33, 9.72, 14.378], [6.63, 9.166, 9.63], [8.011, 5.58, 8.271], [2.859, 3.557, 5.809], [8.404, 7.239, 6.315], [9.599, 4.983, 14.232], [5.014, 1.647, 7.285], [7.62, 2.352, 14.83], [6.765, 6.718, 12.742], [6.356, 9.006, 6.212], [0.539, 3.223, 8.007], [4.599, 8.04, 8.011], [5.988, 3.288, 10.883], [9.517, 4.208, 10.106], [3.666, 7.418, 12.458], [5.016, 5.669, 5.961], [3.93, 6.607, 8.437], [5.752, 10.529, 12.862], [1.218, 7.4, 9.215], [2.549, 4.947, 11.822], [9.648, 1.973, 6.278], [4.716, 5.544, 7.539], [0.716, 0.77, 10.635], [10.43, 6.488, 8.995], [6.643, 5.344, 5.877], [5.637, 10.237, 8.8], [2.336, 6.854, 8.195], [2.965, 3.714, 7.421], [6.07, 1.26, 8.432], [6.437, 4.873, 10.816], [3.032, 6.472, 11.384], [10.417, 3.417, 6.488], [4.815, 8.59, 6.481], [1.68, 0.714, 12.016], [9.85, 0.458, 8.521], [9.62, 9.13, 10.718], [8.379, 0.48, 12.857], [2.163, 2.274, 12.235], [1.57, 7.13, 10.822], [3.967, 4.629, 5.214], [7.546, 1.38, 7.785], [0.984, 8.976, 9.086], [7.007, 0.613, 12.048], [3.644, 0.997, 6.696], [3.87, 9.921, 6.266], [9.304, 4.615, 6.257], [4.487, 3.254, 11.47], [1.226, 3.705, 5.506], [9.12, 5.604, 9.475], [6.843, 6.458, 11.182], [8.76, 9.914, 6.439], [3.258, 1.998, 5.45], [-0.016, 10.058, 9.772], [1.472, 9.032, 15.273], [5.978, 2.509, 9.462], [0.165, 5.116, 15.484], [10.105, 8.602, 13.478], [2.073, 2.758, 8.373], [8.24, 4.886, 18.045], [2.851, 8.598, 20.758], [7.754, 3.545, 16.347], [7.992, 7.311, 18.923], [1.098, 7.483, 21.044], [1.176, 7.272, 18.951], [9.863, 7.656, 17.109], [0.788, 10.219, 18.045], [9.726, -0.035, 15.303], [6.384, 2.091, 17.055], [4.575, 1.724, 18.893], [1.667, 2.447, 15.061], [2.64, 0.675, 18.496], [2.824, 5.731, 18.43], [6.016, 9.573, 17.523], [9.849, 10.07, 22.147], [8.098, 3.668, 22.573], [4.596, 3.667, 22.58], [2.82, 7.024, 16.89], [8.1, 0.862, 22.522], [1.101, 8.922, 22.57], [7.753, 8.321, 15.186], [4.613, 4.586, 18.76], [2.876, 4.277, 16.96], [9.848, 8.598, 20.757], [8.097, 8.92, 22.572], [4.598, 6.111, 22.523], [2.85, 4.818, 22.149], [9.846, 0.821, 20.562], [2.851, 10.067, 22.149], [1.096, 6.112, 22.516], [8.111, 2.059, 19.004], [1.094, 0.863, 22.519], [9.834, 1.18, 18.323], [9.798, 6.124, 18.466], [9.717, 2.594, 16.804], [6.349, 10.068, 22.149], [2.851, 3.348, 20.758], [8.097, 2.232, 21.047], [8.134, 5.16, 14.989], [6.345, 3.349, 20.759], [2.85, 0.821, 20.567], [4.599, 8.919, 22.576], [0.995, 3.678, 16.48], [6.343, 6.072, 20.567], [6.018, 4.565, 16.657], [6.346, 8.6, 20.757], [1.139, 2.083, 18.888], [9.848, 6.07, 20.562], [8.097, 7.483, 21.046], [6.347, 4.817, 22.151], [1.316, 8.453, 17.164], [4.627, 7.145, 18.826], [7.936, 8.511, 17.116], [3.147, 1.566, 16.83], [4.584, 8.216, 16.92], [1.101, 3.67, 22.572], [2.85, 6.071, 20.565], [4.602, 0.862, 22.525], [8.39, -0.222, 17.989], [8.1, 6.109, 22.516], [4.594, 3.171, 17.185], [6.307, 5.752, 18.425], [9.85, 3.346, 20.757], [4.598, 7.481, 21.048], [1.1, 2.232, 21.045], [9.85, 4.818, 22.146], [0.83, 4.852, 18.247], [6.546, 0.769, 18.461], [9.887, 5.913, 12.958], [4.598, 2.231, 21.049], [6.347, 0.823, 20.565], [3.427, 0.329, 14.477], [10.032, 2.515, 9.651], [9.317, 1.644, 14.157], [3.161, 9.423, 17.745], [6.571, 6.871, 14.703], [7.213, 10.295, 10.645], [6.37, 7.058, 16.884], [4.107, 9.353, 13.273], [4.398, 2.749, 15.091], [9.796, 3.501, 13.59], [5.86, 1.894, 14.189], [9.996, 4.287, 11.89], [8.393, 9.437, 13.939], [10.067, 7.569, 11.885], [4.889, 8.126, 14.959], [0.709, 0.452, 13.319]]}, "run_times": ["melt and quench of 2 cells with the learned potential PET-MAD, 64 runs (160 atoms): 2,253 to 5,041 s each on 4 vCPUs (AMD EPYC, Intel Xeon).", "r²SCAN relaxation, 128 runs (160 atoms): 98 to 742 s each on 16 vCPUs (AMD EPYC, Intel Xeon).", "HSE06 single point, 4 runs (160 atoms): 437 to 565 s each on 16 vCPUs (AMD EPYC)."]}